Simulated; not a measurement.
{"formula": "ScPd14Au", "space_group": "P4/mmm", "property": "Bader charges", "method": {"name": "r²SCAN, with Bader's analysis of the density", "program": "our DFT code", "known_error": "In our tests on over 100 crystals, our DFT code's and VASP's mean charges of an element differed by 0.01 e in the median, and by about 0.3 e at most, in perchlorates, where our DFT code's match a calculation with all the electrons."}, "notes": ["Sites are numbered by element in the order of the structure's list, and are given only where an element's atoms differ by 0.05 e or more.", "A Bader charge is not an oxidation state: in a salt it's usually smaller, and in an alloy it also counts how the atoms share the space.", "Our own script averages the atoms' charges, and gives any maximum of the density on a bond between two like atoms of a non-metal or metalloid to those atoms.", "Electrons between the atoms, as in an electride, count as an atom's unless the density has a maximum there.", "The values leave out spin–orbit coupling."], "values": {"mean_charges_e": {"Sc": 1.66, "Pd": -0.11, "Au": -0.16}, "charges_of_unlike_sites_e": {"Pd1": -0.01, "Pd2": -0.03, "Pd3": -0.03, "Pd4": -0.2, "Pd5": -0.12}, "mean_basin_volumes_Å3": {"Sc": 9.7, "Pd": 15.5, "Au": 17.0}}, "structure": {"cell": {"a": 5.557, "c": 7.905}, "sites": [["Sc", "1a", 0, 0, 0], ["Pd", "1b", 0, 0, 0.5], ["Pd", "1d", 0.5, 0.5, 0.5], ["Pd", "2e", 0, 0.5, 0.5], ["Pd", "2f", 0, 0.5, 0], ["Pd", "8r", 0.2483, 0.2483, 0.2509], ["Au", "1c", 0.5, 0.5, 0]], "relaxed_in": "r²SCAN", "starting_structure": "a calculated one from the Alexandria database"}, "ground_state": {"method": "r²SCAN", "program": "our DFT code", "energy_above_hull_meV_per_atom": 8, "magnetic_order": "none"}, "run_times": {"this_property": ["Our DFT code, r²SCAN single point with Bader charges (16 atoms, 864 k-points): 43 s on 16 vCPUs (Intel Xeon)."]}}